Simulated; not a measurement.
{"material": "amorphous P₂O₅ on monolayer WSe₂", "family": "amorphous insulators on monolayer channels", "design": {"channel": "WSe2", "host": "P", "guest": null, "share": 0.3, "nitrogen": 0}, "what": "one periodic stack of amorphous P₂O₅ and monolayer WSe₂, with two interfaces", "formula": "W12H8O99P38Se24", "method": "A stack is periodic, with one perfect trigonal prismatic sheet of 12 formula units between the two faces of a film of the insulator. The film was melted and quenched alone by the learned potential PET-MAD, with every mass set to 25 u, and four hydrogens on each face, which extra anions balance (two H₂O in an oxide). Restraints kept it within 21 Å, the anions apart, and each hydrogen on an anion near its face. That potential, with D3's dispersion, laid the sheet on the film and set the stack's height. Then r²SCAN+rVV10 relaxed its atoms for up to about eight steps at Γ, and r²SCAN at one other k-point lined up the sheet and the film's middle by the potentials at their atoms. The insulator's edges are medians over 6 cells of the glass alone, which PET-MAD quenched and r²SCAN relaxed. They are from PBE0 with 1/ε∞ of exact exchange, in one snapshot of PET-MAD's zero-point and 300 K vibrations. The sheet is cut from the 2H crystal, as r²SCAN+rVV10 relaxes that. Its edges are the free sheet's in HSE06, each moved as spin–orbit coupling moves r²SCAN's. The code is our DFT code, but for the crystal, the spin–orbit shifts and the glass's ε∞, which are VASP's.", "check_against_measurements": {"summary": "This method failed its check, against 20 barriers for holes by photoemission on MoS₂ and WS₂ of one or more layers. A change of insulator was 1.31 eV off (root mean square), where 0.5 was allowed and predicting no change gives 1.28. The values were 1.0 eV off, and the worst, one each of TiO₂ and ZnO, 2.5 eV. Three changes of channel on silica were 0.95 eV off, against 0.57. Six conduction edges by internal photoemission were from 0.4 eV too low to 1.4 eV too high. These figures are from before hydrogen was tethered to the anions in the melt. The channel's gap, which the barrier for electrons subtracts, is unchecked, as are the density, the permittivity and the bonds.", "properties": {}}, "caveats": ["The barriers rest on the dipoles of the film's faces, which the potential and the assumed amount of hydrogen set, and the standard errors leave that out. The potential feels no long-range field, and nothing keeps a film unpolarised. So a stack's barriers are for the film's middle, between faces whose own can differ by 2 eV. An insulator that is grown on a sheet may meet it quite differently, and its screening of the sheet's gap isn't included.", "A stack has a gap if r²SCAN gives it over 0.3 eV at its one k-point. The others are averaged in, and the mean is unsound if they are the majority.", "By our own rule, a cell is partly crystallised if its cations' strongest Bragg peak is over half a perfect crystal's. Glassy ones have 0.15 to 0.4 of it, and some lie between.", "The hybrid's gaps of these glasses can miss those of real films by about 2 eV either way. Silica's is 9.9 eV against a measured 8.9 (Afanas'ev and Stesmans, 2000).", "The quick quench leaves defects in some films, such as molecules of water, or silicon with under four anions."], "this_stack": {"electron_barrier_ev": 0.869, "hole_barrier_ev": 6.276, "r2scan_gap_at_one_k_point_ev": 1.909}, "mean_of_all_stacks": {"electron_barrier_ev": 1.637, "hole_barrier_ev": 5.508, "percent_with_a_gap": 87.5}, "partly_crystallised": false, "strongest_bragg_peak_of_the_cations": 0.23, "closest_pair_across_without_hydrogen": {"atoms": "Se–O", "angstrom": 2.96}, "hydrogens_on_no_anion": 0, "quench_ps": 15.0, "structure_from_learned_potential": {"lattice_angstrom": [[11.424, 0.0, 0.0], [-5.712, 9.894, 0.0], [0.0, 0.0, 28.155]], "sites_fractional": [["W", 0.1631, 0.6741, 0.0596], ["Se", 0.8295, 0.3407, 0.0009], ["Se", 0.8285, 0.3403, 0.1193], ["W", 0.3289, 0.0071, 0.0592], ["Se", 0.9959, 0.6736, 0.0008], ["Se", 0.9964, 0.6739, 0.1188], ["W", 0.1624, 0.174, 0.0598], ["Se", 0.8295, 0.841, 0.0009], ["Se", 0.8302, 0.8413, 0.1192], ["W", 0.3298, 0.5067, 0.0597], ["Se", 0.996, 0.1759, 0.0017], ["Se", 0.9963, 0.1754, 0.119], ["W", 0.4966, 0.8411, 0.0597], ["Se", 0.1634, 0.5071, 0.0009], ["Se", 0.1639, 0.5081, 0.1185], ["W", 0.496, 0.3403, 0.0594], ["Se", 0.1617, 0.0069, 0.0004], ["Se", 0.1629, 0.0073, 0.1186], ["W", 0.6636, 0.6735, 0.0602], ["Se", 0.329, 0.34, 0.0003], ["Se", 0.3296, 0.3402, 0.1183], ["W", 0.8298, 0.008, 0.0601], ["Se", 0.4971, 0.6734, 0.0013], ["Se", 0.4962, 0.6741, 0.1189], ["W", 0.6622, 0.1741, 0.06], ["Se", 0.3298, 0.8403, 0.0004], ["Se", 0.3298, 0.8414, 0.1184], ["W", 0.8294, 0.5072, 0.06], ["Se", 0.4963, 0.1737, 0.0002], ["Se", 0.4948, 0.1733, 0.1184], ["W", 0.9959, 0.8402, 0.0598], ["Se", 0.6637, 0.5076, 0.0006], ["Se", 0.6622, 0.5062, 0.1192], ["W", 0.9963, 0.3418, 0.0603], ["Se", 0.6636, 0.0082, 0.001], ["Se", 0.6627, 0.0078, 0.1191], ["P", 0.4616, 0.7985, 0.4486], ["O", 0.7827, 0.7463, 0.6316], ["P", 0.294, 0.0034, 0.2734], ["O", 0.5677, 0.3177, 0.3371], ["P", 0.6061, 0.4709, 0.3118], ["O", 0.124, 0.5743, 0.3686], ["P", 0.2028, 0.9649, 0.7556], ["O", 0.3209, 0.525, 0.3598], ["O", 0.8428, 0.5831, 0.5999], ["O", 0.5097, 0.353, 0.754], ["O", 0.9883, 0.1426, 0.7463], ["O", 0.9831, 0.5538, 0.2755], ["P", 0.8879, 0.2002, 0.7418], ["P", 0.6742, 0.0027, 0.6795], ["O", 0.5601, 0.1929, 0.8102], ["O", 0.5797, 0.9694, 0.3487], ["O", 0.7735, 0.1393, 0.8687], ["O", 0.7713, 0.1093, 0.7789], ["O", 0.3177, 0.9189, 0.2404], ["O", 0.2317, 0.1337, 0.4521], ["O", 0.9801, 0.5546, 0.8129], ["P", 0.0592, 0.2085, 0.3356], ["O", 0.4073, 0.2489, 0.6742], ["O", 0.1692, 0.6671, 0.2165], ["O", 0.4675, 0.9896, 0.886], ["O", 0.0703, 0.1135, 0.2163], ["O", 0.0068, 0.9153, 0.8459], ["O", 0.8316, 0.972, 0.8315], ["O", 0.6157, 0.2569, 0.7172], ["O", 0.7459, 0.42, 0.7813], ["O", 0.5093, 0.1253, 0.3915], ["P", 0.1006, 0.5397, 0.2481], ["P", 0.8933, 0.3189, 0.531], ["O", 0.0406, 0.3623, 0.5312], ["O", 0.8158, 0.1327, 0.6939], ["P", 0.8617, 0.1871, 0.4378], ["O", 0.9854, 0.3498, 0.8572], ["O", 0.8406, 0.056, 0.4534], ["O", 0.7894, 0.7415, 0.4383], ["O", 0.2083, 0.5685, 0.5793], ["P", 0.1562, 0.4235, 0.5797], ["O", 0.0801, 0.5733, 0.896], ["O", 0.8229, 0.4411, 0.8693], ["O", 0.0804, 0.3559, 0.3311], ["O", 0.56, 0.9674, 0.7099], ["P", 0.1903, 0.194, 0.2447], ["P", 0.9736, 0.0275, 0.8588], ["O", 0.2768, 0.8989, 0.381], ["O", 0.2422, 0.3064, 0.7643], ["O", 0.637, 0.4727, 0.6752], ["O", 0.9794, 0.5854, 0.4369], ["O", 0.7479, 0.4966, 0.2869], ["P", 0.4667, 0.8667, 0.8626], ["P", 0.1436, 0.9049, 0.8514], ["O", 0.0756, 0.1575, 0.8286], ["O", 0.1219, 0.0437, 0.7615], ["O", 0.9221, 0.1005, 0.3295], ["O", 0.1347, 0.2068, 0.3836], ["O", 0.6869, 0.7982, 0.5099], ["O", 0.4807, 0.4826, 0.6006], ["P", 0.7685, 0.0656, 0.5843], ["O", 0.2608, 0.3856, 0.5499], ["O", 0.5103, 0.4367, 0.2721], ["O", 0.0997, 0.9735, 0.3816], ["P", 0.7419, 0.0433, 0.8293], ["O", 0.2798, 0.1179, 0.2499], ["O", 0.9531, 0.9405, 0.6782], ["O", 0.8774, 0.4833, 0.3558], ["O", 0.1455, 0.857, 0.7961], ["O", 0.3174, 0.2267, 0.5908], ["O", 0.2097, 0.573, 0.2892], ["O", 0.5711, 0.7595, 0.4319], ["O", 0.7319, 0.1666, 0.406], ["O", 0.7991, 0.6343, 0.8278], ["O", 0.3455, 0.0443, 0.7459], ["O", 0.6508, 0.334, 0.5909], ["P", 0.5486, 0.347, 0.6985], ["P", 0.7525, 0.4544, 0.567], ["O", 0.5289, 0.8219, 0.9043], ["O", 0.8695, 0.028, 0.5943], ["O", 0.911, 0.7995, 0.5508], ["O", 0.9725, 0.0579, 0.9086], ["P", 0.3843, 0.3798, 0.569], ["O", 0.5944, 0.9288, 0.8246], ["P", 0.8465, 0.4452, 0.3009], ["P", 0.1964, 0.5079, 0.3408], ["P", 0.6004, 0.2895, 0.7719], ["O", 0.3465, 0.7624, 0.8391], ["P", 0.9779, 0.4774, 0.861], ["O", 0.107, 0.792, 0.8847], ["O", 0.7743, 0.7367, 0.7242], ["P", 0.5757, 0.4435, 0.49], ["O", 0.0261, 0.8049, 0.6299], ["P", 0.5946, 0.0438, 0.3918], ["O", 0.8721, 0.4413, 0.5428], ["O", 0.6678, 0.9911, 0.5419], ["P", 0.1979, 0.1224, 0.4026], ["O", 0.0277, 0.7302, 0.3607], ["P", 0.8871, 0.7373, 0.5968], ["O", 0.4464, 0.3564, 0.5214], ["O", 0.1842, 0.061, 0.6504], ["O", 0.053, 0.4119, 0.2237], ["O", 0.1641, 0.9193, 0.3053], ["O", 0.8196, 0.2555, 0.4853], ["P", 0.6676, 0.722, 0.4605], ["O", 0.9813, 0.3019, 0.4171], ["P", 0.1232, 0.1796, 0.7745], ["O", 0.3302, 0.1812, 0.3672], ["O", 0.8171, 0.2185, 0.573], ["O", 0.6655, 0.0417, 0.6269], ["O", 0.4195, 0.0821, 0.3081], ["P", 0.0743, 0.9212, 0.666], ["O", 0.8016, 0.3042, 0.2913], ["O", 0.0923, 0.324, 0.6177], ["P", 0.1506, 0.8767, 0.361], ["O", 0.5929, 0.3669, 0.4526], ["P", 0.8258, 0.5244, 0.8213], ["O", 0.7015, 0.5143, 0.527], ["O", 0.2962, 0.3347, 0.2279], ["O", 0.5597, 0.5687, 0.4762], ["O", 0.6329, 0.5633, 0.3509], ["O", 0.9428, 0.3435, 0.7474], ["O", 0.3953, 0.0602, 0.6194], ["O", 0.6232, 0.1601, 0.2166], ["O", 0.5531, 0.7673, 0.5869], ["O", 0.5356, 0.958, 0.4391], ["P", 0.7952, 0.8148, 0.6815], ["P", 0.5884, 0.8281, 0.5404], ["P", 0.343, 0.1486, 0.6306], ["O", 0.2643, 0.0386, 0.8585], ["O", 0.469, 0.7982, 0.5053], ["O", 0.169, 0.2116, 0.2996], ["P", 0.459, 0.1796, 0.3521], ["O", 0.7115, 0.8857, 0.6753], ["O", 0.1195, 0.8718, 0.7099], ["O", 0.3266, 0.7171, 0.4308], ["P", 0.0013, 0.5889, 0.3865], ["H", 0.3865, 0.3822, 0.2471], ["H", 0.5651, 0.0695, 0.2277], ["H", 0.6894, 0.2036, 0.2418], ["H", 0.2252, 0.7601, 0.2298], ["H", 0.4068, 0.0191, 0.8718], ["H", 0.1029, 0.6778, 0.8905], ["H", 0.5235, 0.7363, 0.8977], ["H", 0.8923, 0.2578, 0.8635]]}, "structure_after_r2scan": {"lattice_angstrom": [[11.424, 0.0, 0.0], [-5.712, 9.894, 0.0], [0.0, 0.0, 28.155]], "sites_fractional": [["W", 0.1584, 0.6904, 0.0598], ["Se", 0.825, 0.3569, 0.001], ["Se", 0.8236, 0.3569, 0.1198], ["W", 0.325, 0.0238, 0.0594], ["Se", 0.9912, 0.69, 0.0006], ["Se", 0.9915, 0.6907, 0.119], ["W", 0.1576, 0.1905, 0.0602], ["Se", 0.8251, 0.8581, 0.0005], ["Se", 0.8251, 0.857, 0.1193], ["W", 0.324, 0.5223, 0.06], ["Se", 0.9909, 0.1922, 0.0017], ["Se", 0.9914, 0.1909, 0.12], ["W", 0.4915, 0.8571, 0.0594], ["Se", 0.1576, 0.5226, 0.0009], ["Se", 0.1589, 0.524, 0.1193], ["W", 0.4914, 0.3569, 0.0595], ["Se", 0.1579, 0.0244, 0.0004], ["Se", 0.1587, 0.0234, 0.119], ["W", 0.6591, 0.6905, 0.0598], ["Se", 0.3237, 0.3559, 0.0004], ["Se", 0.3254, 0.3569, 0.1191], ["W", 0.8247, 0.0241, 0.0603], ["Se", 0.4905, 0.6879, 0.0011], ["Se", 0.4916, 0.6904, 0.1189], ["W", 0.6577, 0.1902, 0.0601], ["Se", 0.3247, 0.8567, 0.0], ["Se", 0.3252, 0.8574, 0.1189], ["W", 0.8245, 0.5235, 0.06], ["Se", 0.4921, 0.1905, 0.0002], ["Se", 0.4906, 0.1904, 0.1191], ["W", 0.9913, 0.8572, 0.0597], ["Se", 0.6586, 0.5238, 0.0004], ["Se", 0.6577, 0.5234, 0.1192], ["W", 0.9911, 0.3575, 0.0608], ["Se", 0.6588, 0.0246, 0.0006], ["Se", 0.6571, 0.023, 0.1194], ["P", 0.4668, 0.7814, 0.4463], ["O", 0.801, 0.7522, 0.6285], ["P", 0.271, 0.975, 0.2801], ["O", 0.5459, 0.3008, 0.3466], ["P", 0.5788, 0.4511, 0.3202], ["O", 0.1028, 0.5453, 0.3702], ["P", 0.2157, 0.9787, 0.7537], ["O", 0.301, 0.5005, 0.3592], ["O", 0.8618, 0.5868, 0.5983], ["O", 0.5244, 0.3674, 0.7504], ["O", 0.9953, 0.1501, 0.7415], ["O", 0.9552, 0.5313, 0.2832], ["P", 0.894, 0.2062, 0.7371], ["P", 0.6826, 0.9994, 0.6767], ["O", 0.5717, 0.2022, 0.805], ["O", 0.5706, 0.9598, 0.3474], ["O", 0.7954, 0.17, 0.8636], ["O", 0.7799, 0.1187, 0.7746], ["O", 0.2956, 0.8818, 0.2526], ["O", 0.2078, 0.1183, 0.4615], ["O", 0.9965, 0.5757, 0.8088], ["P", 0.0376, 0.1773, 0.3409], ["O", 0.4239, 0.2585, 0.6699], ["O", 0.1304, 0.642, 0.2206], ["O", 0.4907, 0.0238, 0.8848], ["O", 0.0343, 0.0804, 0.2228], ["O", 0.0231, 0.9399, 0.8434], ["O", 0.8476, 0.9942, 0.8293], ["O", 0.6358, 0.2773, 0.7134], ["O", 0.7601, 0.4323, 0.7805], ["O", 0.496, 0.1042, 0.3959], ["P", 0.0646, 0.5134, 0.2508], ["P", 0.9007, 0.3107, 0.5292], ["O", 0.0461, 0.3459, 0.5259], ["O", 0.8208, 0.1337, 0.6894], ["P", 0.8538, 0.1775, 0.437], ["O", 0.008, 0.3771, 0.8535], ["O", 0.837, 0.0491, 0.4541], ["O", 0.8053, 0.7418, 0.4336], ["O", 0.231, 0.5558, 0.5676], ["P", 0.1726, 0.41, 0.5704], ["O", 0.109, 0.6047, 0.8905], ["O", 0.8469, 0.4699, 0.8679], ["O", 0.0637, 0.3252, 0.3317], ["O", 0.5664, 0.9628, 0.706], ["P", 0.1583, 0.1548, 0.2494], ["P", 0.9915, 0.0533, 0.8563], ["O", 0.2645, 0.8792, 0.3893], ["O", 0.2509, 0.3182, 0.7554], ["O", 0.6451, 0.487, 0.6705], ["O", 0.9756, 0.5594, 0.4437], ["O", 0.7231, 0.4807, 0.2967], ["P", 0.4772, 0.8947, 0.8619], ["P", 0.159, 0.9283, 0.8498], ["O", 0.0903, 0.1792, 0.8227], ["O", 0.133, 0.0564, 0.7574], ["O", 0.8972, 0.0735, 0.3398], ["O", 0.1156, 0.1828, 0.3896], ["O", 0.6992, 0.789, 0.506], ["O", 0.4918, 0.4778, 0.591], ["P", 0.7761, 0.0554, 0.5812], ["O", 0.2713, 0.364, 0.5405], ["O", 0.4808, 0.4107, 0.2811], ["O", 0.0842, 0.9495, 0.3926], ["P", 0.7567, 0.0638, 0.8276], ["O", 0.2445, 0.0751, 0.2522], ["O", 0.9715, 0.9504, 0.673], ["O", 0.8564, 0.4669, 0.3644], ["O", 0.158, 0.8741, 0.7946], ["O", 0.3403, 0.2197, 0.5851], ["O", 0.1803, 0.5427, 0.29], ["O", 0.5798, 0.7474, 0.4288], ["O", 0.7233, 0.1542, 0.4063], ["O", 0.8125, 0.6522, 0.822], ["O", 0.3572, 0.0588, 0.7422], ["O", 0.6704, 0.3368, 0.5919], ["P", 0.5629, 0.3615, 0.6951], ["P", 0.7717, 0.4552, 0.567], ["O", 0.5308, 0.8365, 0.901], ["O", 0.8788, 0.0202, 0.5913], ["O", 0.9258, 0.7981, 0.5473], ["O", 0.9959, 0.0939, 0.9049], ["P", 0.3989, 0.3676, 0.5608], ["O", 0.6096, 0.9511, 0.8255], ["P", 0.82, 0.4258, 0.3092], ["P", 0.1747, 0.4798, 0.3405], ["P", 0.6164, 0.3051, 0.7689], ["O", 0.3561, 0.8042, 0.8352], ["P", 0.0019, 0.5051, 0.8583], ["O", 0.1195, 0.8168, 0.8838], ["O", 0.8042, 0.7442, 0.7208], ["P", 0.6014, 0.4385, 0.4861], ["O", 0.0436, 0.8102, 0.6271], ["P", 0.5865, 0.0306, 0.3915], ["O", 0.8908, 0.4377, 0.5443], ["O", 0.6772, 0.9812, 0.5384], ["P", 0.1777, 0.101, 0.4115], ["O", 0.0154, 0.7092, 0.3701], ["P", 0.9043, 0.7408, 0.5941], ["O", 0.4674, 0.3449, 0.5148], ["O", 0.2044, 0.0648, 0.6461], ["O", 0.008, 0.3839, 0.2272], ["O", 0.1451, 0.8997, 0.3153], ["O", 0.8162, 0.249, 0.4854], ["P", 0.6815, 0.7152, 0.456], ["O", 0.9733, 0.2939, 0.4173], ["P", 0.1337, 0.1931, 0.7689], ["O", 0.3128, 0.1585, 0.3782], ["O", 0.8265, 0.2095, 0.5713], ["O", 0.6719, 0.0298, 0.6231], ["O", 0.3957, 0.0676, 0.3141], ["P", 0.092, 0.9278, 0.6631], ["O", 0.7714, 0.2832, 0.3016], ["O", 0.1137, 0.3179, 0.6108], ["P", 0.1372, 0.8561, 0.37], ["O", 0.6284, 0.3656, 0.45], ["P", 0.8433, 0.5446, 0.819], ["O", 0.7204, 0.5106, 0.5257], ["O", 0.2633, 0.2981, 0.2348], ["O", 0.5805, 0.5602, 0.4719], ["O", 0.602, 0.5432, 0.3592], ["O", 0.9479, 0.3502, 0.7394], ["O", 0.4204, 0.0633, 0.6214], ["O", 0.5697, 0.1275, 0.2326], ["O", 0.5717, 0.7607, 0.5842], ["O", 0.5362, 0.9402, 0.4384], ["P", 0.8163, 0.8214, 0.6787], ["P", 0.6011, 0.8178, 0.537], ["P", 0.3651, 0.1509, 0.6285], ["O", 0.2801, 0.0625, 0.8541], ["O", 0.4782, 0.781, 0.5032], ["O", 0.1393, 0.1638, 0.3061], ["P", 0.4391, 0.1598, 0.3586], ["O", 0.7276, 0.8873, 0.6751], ["O", 0.1322, 0.8801, 0.7081], ["O", 0.3318, 0.6958, 0.4293], ["P", 0.9878, 0.5647, 0.3927], ["H", 0.3521, 0.3479, 0.2534], ["H", 0.5563, 0.0388, 0.2268], ["H", 0.6508, 0.1717, 0.2517], ["H", 0.1954, 0.7323, 0.2346], ["H", 0.4272, 0.0524, 0.8732], ["H", 0.1252, 0.7101, 0.8875], ["H", 0.4687, 0.746, 0.912], ["H", 0.9142, 0.2841, 0.8598]]}, "definitions": "The barrier for holes is the channel's valence edge less the insulator's, and that for electrons is the insulator's conduction edge less the channel's. By our own rule, the glass's valence edge passes over one filled level for every 20 anions, which in oxides usually puts it 0.2 to 0.7 eV under the highest, and with nitrogen can put it further. Its conduction edge passes over up to as many empty levels that are spread over fewer than ten atoms.", "run_times": ["r²SCAN and HSE06 on the channel in our DFT code, 2 runs (3 to 12 atoms): 24 to 45 s each on 16 vCPUs (AMD EPYC, Intel Xeon).", "melt, quench and vibrations of the glass with PET-MAD, 6 runs (112 atoms): 2,227 to 4,585 s each on 4 vCPUs (AMD EPYC).", "r²SCAN relaxation of the glass in our DFT code, 6 runs (112 atoms): 419 to 1,302 s each on 16 vCPUs (AMD EPYC, Intel Xeon).", "levels of the glass in our DFT code, once with HSE06 and twice with dielectric-dependent PBE0, 6 runs (112 atoms): 231 to 445 s each on 16 vCPUs (AMD EPYC, Intel Xeon).", "melt and quench of the film with PET-MAD, 16 runs (145 atoms): 1,246 to 2,628 s each on 4 vCPUs (AMD EPYC, Intel Xeon).", "relaxation of the sheet on the film with PET-MAD and D3, 16 runs (181 atoms): 452 to 1,243 s each on 4 vCPUs (AMD EPYC).", "r²SCAN+rVV10 relaxation of the stack in our DFT code, 16 runs (181 atoms): 85 to 375 s each on 16 vCPUs (AMD EPYC, Intel Xeon)."]}